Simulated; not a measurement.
{"formula": "Rb4K2Fe2O5", "space_group": "C2/m", "property": "relaxed structure and formation energy", "method": {"name": "r²SCAN+U (U = 2.5 eV on Fe)", "program": "dft", "known_error": "On oxides and halides with a U in our tests, it missed measured formation enthalpies by 0.03 eV per atom and volumes by 1% on average. Its competing phases and elements may have used any of our builds. Put on one zero, their energies agreed within 0.13 meV per atom in nine of ten, but about one magnetic run in fifty ended in another state."}, "notes": ["A learned potential took the relaxation's first steps, and DFT finished it. No distortion of lower symmetry was looked for, except any that an order of spins or orbitals brings, so the crystal may be unstable against one.", "The hull is built from a list of measured and predicted phases of these elements, in the same method. Most of those were relaxed by a learned potential and then loosely by DFT, which in a few left the potential's cell as it was.", "The energies of the metals with a U, and of O₂, F₂ and Cl₂, each have a shift that is fitted to measured formation enthalpies.", "A label such as Rb1 counts that element's sites, in the structure's order.", "The formation energy is relative to bcc Rb, bcc K, Fe's fitted energy and O₂'s fitted energy.", "Our list of phases has no other structure of this formula, so none was compared.", "The relaxed crystal is itself among the listed phases, one from the Materials Project.", "Its gap is called direct or indirect in the zone of the magnetic cell, which is twice as large as the crystal's primitive cell and folds its bands.", "In our tests on oxides, the gap in r²SCAN with a U missed measured ones by 0.5 eV on average, and was about as often too wide as too narrow.", "r²SCAN+U can choose the wrong magnetic order, or give one to a crystal that really has none."], "caution": "Some of these results are doubtful; see the notes after them.", "values": {"formation_energy_eV_per_atom": -1.466, "energy_above_hull_meV_per_atom": 0, "band_gap_eV": 2.23, "gap_is_direct": true, "least_direct_gap_eV": 2.23, "density_g_per_cm3": 3.65, "volume_Å3_per_atom": 21.43, "magnetic_order": "antiferromagnetic", "kind_of_order_is_decided_in_this_method": true, "net_moment_μB_per_formula_unit": 0.0, "dimensions_of_bonding": 3, "is_polar": false, "nearest_neighbours_Å": {"Fe–O": 1.86, "K–O": 2.62, "Rb–O": 2.82}, "neighbours": {"Rb1": "5 O (2 at 2.82, 1 at 2.85 and 2 at 3.08 Å)", "Rb2": "5 O (2 at 3.04, 2 at 3.15 and 1 at 3.19 Å)", "K": "4 O (2 at 2.62 and 2 at 2.70 Å) [KO₄, with angles of 97, 101, 110 and 137°]", "Fe": "3 O (2 at 1.86 and 1 at 1.90 Å) [FeO₃ trigonal plane]", "O1": "2 Fe at 1.90 Å (180° apart) and 4 Rb (2 at 2.85 and 2 at 3.19 Å)", "O2": "1 Fe at 1.86 Å, 2 K at 2.62 and 2.70 Å and 4 Rb at 2.82 to 3.15 Å"}, "shortest_distances_of_other_pairs_Å": {"Rb–Fe": 3.34, "Rb–Rb": 3.4, "Rb–K": 3.44, "K–K": 3.52, "K–Fe": 3.62, "Fe–Fe": 3.8}, "lowest_mixture_of_other_formulas": [{"formula": "Rb5K7Fe4O10", "space_group": "C2", "share_of_atoms": 0.571, "formation_energy_eV_per_atom": -1.479, "structure_is_from": "the Materials Project"}, {"formula": "Rb6Fe2O5", "space_group": "Cm", "share_of_atoms": 0.429, "formation_energy_eV_per_atom": -1.438, "structure_is_from": "the Materials Project"}], "energy_above_that_mixture_meV_per_atom": -4}, "structure": {"cell": {"a": 6.903, "b": 11.776, "c": 6.854, "beta": 90.56}, "sites": [["Rb", "4g", 0, 0.2421, 0], ["Rb", "4i", 0.3336, 0, 0.6815], ["K", "4h", 0, 0.2213, 0.5], ["Fe", "4i", 0.1978, 0, 0.195], ["O", "2a", 0, 0, 0], ["O", "8j", 0.2048, 0.3626, 0.712]], "relaxed_in": "r²SCAN+U (U = 2.5 eV on Fe)", "before_relaxation": {"source": "a calculated one from the Open Quantum Materials Database", "space_group": "C2/m", "cell": {"a": 6.93, "b": 11.732, "c": 6.85, "beta": 90.56}, "sites": [["Rb", "4g", 0, 0.2433, 0], ["Rb", "4i", 0.3336, 0, 0.6844], ["K", "4h", 0, 0.2184, 0.5], ["Fe", "4i", 0.2002, 0, 0.1963], ["O", "2a", 0, 0, 0], ["O", "8j", 0.2015, 0.3614, 0.711]]}}, "notes_on_the_results": {"notes": ["Through its 3 O, Fe shares a corner with 1 Fe (Fe–O–Fe 180°). That count leaves out Rb and K.", "Occupations of the d shells' natural orbitals, out of 1 for each spin, with U = 2.5 eV on Fe: Fe, majority 1.00 × 2, 0.99, 0.98, 0.95 and minority 0.82, 0.19, 0.18, 0.08, 0.06.", "The electrons with a U may settle in several states, and this is the lowest that a search found in this cell."]}, "run_times": {"relaxation_and_ground_state": ["r²SCAN+U single point, 15 runs: from 12 s (13 atoms, 32 k-points, light settings) to 24 s (26 atoms, 16 k-points, spin-polarised, light settings) on 4 vCPUs (AMD EPYC), summing to 4.5 min.", "r²SCAN+U single point, 8 runs (spin-polarised): from 8 s (26 atoms, 20 k-points, light settings) to 26 s (26 atoms, 64 k-points) on 16 vCPUs (AMD EPYC), summing to 1.8 min.", "r²SCAN+U search for the lowest filling of the orbitals, 2 runs (spin-polarised, light settings): 20 s (26 atoms, 6 k-points) and 28 s (13 atoms, 12 k-points) on 4 vCPUs (AMD EPYC).", "r²SCAN+U relaxation, 2 runs (spin-polarised): 21 s (26 atoms, 16 k-points, 4 steps) and 25 s (13 atoms, 36 k-points, 6 steps) on 16 vCPUs (AMD EPYC).", "r²SCAN+U single point with band energies, 2 runs (26 atoms, 64 k-points, spin-polarised): 25 s (bands at 5 k-points) and 51 s (bands at 68 k-points) on 16 vCPUs (AMD EPYC).", "Together these used 83 vCPU-minutes."]}}